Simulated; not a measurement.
{"formula": "Na2Cu(OH)4", "space_group": "Pna2_1", "property": "refractive index and optical absorption", "method": {"name": "r²SCAN by independent particles, moved to HSE06's gap, without excitons, local fields, phonons or spin–orbit coupling", "program": "dft", "known_error": "We have no test on magnets, and in our tests on 54 other crystals with direct gaps over 1.2 eV, it missed the refractive index measured below the gap by 3% on average."}, "notes": ["In a magnet one shift for all transitions is crude, and those within an ion's own shell, which colour many such crystals, are missing.", "The onsets share the error of HSE06's gap. In our tests on nine magnetic oxides of copper, HSE06's gap was always wider than the measured one, by 1.4 eV on average.", "Coordinates of k are in the reciprocal axes of the conventional cell.", "The remaining notes are on the crystal's structure and ground state.", "r²SCAN can choose the wrong magnetic order, or give one to a crystal that really has none."], "caution": "The crystal's structure or ground state is in some doubt; see the notes after the results.", "structure": {"cell": {"a": 6.677, "b": 6.647, "c": 8.937}, "sites": [["Na", "4a", -0.0021, 0.2103, 0], ["Na", "4a", 0.2432, 0.4944, 0.2499], ["Cu", "4a", 0.2329, 0.493, 0.7499], ["O", "4a", 0.0331, 0.2814, 0.7542], ["O", "4a", 0.0536, 0.1919, 0.2489], ["O", "4a", 0.2076, 0.5146, 0.9713], ["O", "4a", 0.2381, 0.4822, 0.5281], ["H", "4a", 0.0013, 0.2413, 0.6534], ["H", "4a", 0.0127, 0.2072, 0.3516], ["H", "4a", 0.0979, 0.4563, 0.5061], ["H", "4a", 0.2686, 0.1565, 0.4895]], "relaxed_in": "r²SCAN", "starting_structure": "a measured one from the Crystallography Open Database"}, "values": {"refractive_index_at_long_wavelengths": 1.63, "electronic_permittivity": 2.65, "refractive_index_at_589_nm": 1.66, "refractive_index_at_589_nm_by_polarisation": {"along a": 1.66, "along b": 1.66, "along c": 1.65}, "birefringence_at_long_wavelengths": 0.003, "birefringence_at_589_nm": 0.008, "abbe_number": 29, "onset_of_direct_absorption_at_1_per_μm_eV": 4.41, "onset_above_band_gap_eV": 0.29, "onset_of_direct_absorption_at_10_per_μm_eV": 4.43, "direct_absorption_at_589_nm_per_μm": 0, "efficiency_of_an_ideal_solar_cell_0.5_μm_thick_by_direct_absorption_percent": 0.0}, "ground_state": {"method": "r²SCAN", "program": "dft", "energy_above_hull_meV_per_atom": 0, "magnetic_order": "ferromagnetic", "kind_of_order_is_decided_in_this_method": false}, "notes_on_the_results": {"notes": ["Every transition is moved up by 1.97 eV, which makes the least direct gap 4.41 eV, as in HSE06. The band gap in HSE06 is 4.12 eV, and without a phonon or the flip of a spin nothing is absorbed between the two.", "The transition across r²SCAN's least direct gap, at a point near k = (0, 0.35, 0), is weak: its Kane energy 2|p|²/m is 0.23 eV, as a mean over polarisations (0.25 along a, 0.42 along b and 0.01 along c). Several states lie at each end, and the Kane energy is summed over those at one end. The first transition at that point whose mean Kane energy is 1 eV or more lies 2.84 eV higher. But absorption is strong just above that gap, so the transition across the least direct gap doesn't describe the edge.", "Some polarisation reaches 1 per μm at 4.41 eV, and at 4.51 eV all of them do, a spread of 0.10 eV. By axis, it is first reached at 4.41 eV along a, 4.41 eV along b and 4.51 eV along c.", "Up to 11 eV, the mean ε₂, smoothed, has peaks of 2.1 at 4.5 eV, 2.1 at 6.0 eV and 1.6 at 7.2 eV.", "The remaining notes are on the crystal's structure and ground state.", "The magnetic order is undecided, since the lowest states are too close to rank with confidence.", "Without a U, the gap in r²SCAN of a compound with moments on an open d shell can be several times too narrow."]}, "run_times": {"this_property": ["HSE06 single point with band energies (44 atoms, 24 k-points, bands at 6 k-points, spin-polarised): 3.1 min on 16 vCPUs (AMD EPYC).", "r²SCAN single point with independent-particle optics, 2 runs (44 atoms, 120 k-points, spin-polarised): 1.9 min (1 k-point for the optics, 56 empty bands) and 36 min (101 empty bands) on 16 vCPUs (AMD EPYC).", "Together these used 11 vCPU-hours."]}}